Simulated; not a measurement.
{"formula": "C13H11NO3S", "space_group": "P-1", "property": "electric field gradients and quadrupole couplings", "method": {"name": "r²SCAN+rVV10", "program": "dft", "known_error": "In our tests on 74 crystals, 83 quadrupole couplings of various elements lay typically 10% from the measured ones, and within 25% four times in five, though small ones can be far off."}, "notes": ["The gradients are for atoms at rest. Vzz is the tensor's principal value of largest size. A coupling is the size of eQVzz/h, for the isotope's tabulated quadrupole moment Q (Stone, IAEA, INDC(NDS)-0833, 2021). A site's number counts its element's sites in the structure's order.", "Our tests had no ²H, and no ¹⁴N in a molecule. Where water or a CH₃, NH₃ or NH₄ group turns, a measured coupling is an average, and can be far smaller.", "The remaining notes are on the crystal's structure and ground state.", "In a crystal of molecules, the gap in r²SCAN+rVV10 was typically 35 to 45% narrower than by G₀W₀ in our tests."], "caution": "Some of these results are doubtful; see the notes after them.", "values": {"sites": {"C1": {"Vzz_1e21_V_per_m2": -2.31, "asymmetry": 0.88}, "C2": {"Vzz_1e21_V_per_m2": 2.31, "asymmetry": 0.45}, "C3": {"Vzz_1e21_V_per_m2": 3.59, "asymmetry": 0.09}, "C4": {"Vzz_1e21_V_per_m2": 2.59, "asymmetry": 0.78}, "C5": {"Vzz_1e21_V_per_m2": 4.64, "asymmetry": 0.12}, "C6": {"Vzz_1e21_V_per_m2": 3.11, "asymmetry": 0.09}, "C7": {"Vzz_1e21_V_per_m2": 2.97, "asymmetry": 0.1}, "C8": {"Vzz_1e21_V_per_m2": 3.48, "asymmetry": 0.39}, "C9": {"Vzz_1e21_V_per_m2": -2.07, "asymmetry": 0.41}, "C10": {"Vzz_1e21_V_per_m2": 2.13, "asymmetry": 0.26}, "C11": {"Vzz_1e21_V_per_m2": 3.26, "asymmetry": 0.06}, "C12": {"Vzz_1e21_V_per_m2": 2.01, "asymmetry": 0.22}, "C13": {"Vzz_1e21_V_per_m2": -3.58, "asymmetry": 0.05}, "H1": {"Vzz_1e21_V_per_m2": 2.89, "asymmetry": 0.08, "isotope": "2H", "quadrupole_coupling_size_MHz": 0.2, "highest_NQR_line_MHz": 0.154}, "H2": {"Vzz_1e21_V_per_m2": 2.85, "asymmetry": 0.04, "isotope": "2H", "quadrupole_coupling_size_MHz": 0.197, "highest_NQR_line_MHz": 0.15}, "H3": {"Vzz_1e21_V_per_m2": 2.69, "asymmetry": 0.09, "isotope": "2H", "quadrupole_coupling_size_MHz": 0.186, "highest_NQR_line_MHz": 0.143}, "H4": {"Vzz_1e21_V_per_m2": 2.75, "asymmetry": 0.1, "isotope": "2H", "quadrupole_coupling_size_MHz": 0.19, "highest_NQR_line_MHz": 0.147}, "H5": {"Vzz_1e21_V_per_m2": 2.84, "asymmetry": 0.06, "isotope": "2H", "quadrupole_coupling_size_MHz": 0.196, "highest_NQR_line_MHz": 0.15}, "H6": {"Vzz_1e21_V_per_m2": 2.69, "asymmetry": 0.09, "isotope": "2H", "quadrupole_coupling_size_MHz": 0.186, "highest_NQR_line_MHz": 0.144}, "H7": {"Vzz_1e21_V_per_m2": 2.91, "asymmetry": 0.09, "isotope": "2H", "quadrupole_coupling_size_MHz": 0.201, "highest_NQR_line_MHz": 0.155}, "H8": {"Vzz_1e21_V_per_m2": 2.85, "asymmetry": 0.07, "isotope": "2H", "quadrupole_coupling_size_MHz": 0.197, "highest_NQR_line_MHz": 0.151}, "H9": {"Vzz_1e21_V_per_m2": 2.83, "asymmetry": 0.07, "isotope": "2H", "quadrupole_coupling_size_MHz": 0.196, "highest_NQR_line_MHz": 0.15}, "H10": {"Vzz_1e21_V_per_m2": 2.88, "asymmetry": 0.05, "isotope": "2H", "quadrupole_coupling_size_MHz": 0.199, "highest_NQR_line_MHz": 0.151}, "H11": {"Vzz_1e21_V_per_m2": 2.85, "asymmetry": 0.06, "isotope": "2H", "quadrupole_coupling_size_MHz": 0.197, "highest_NQR_line_MHz": 0.15}, "O1": {"Vzz_1e21_V_per_m2": -21.4, "asymmetry": 0.74, "isotope": "17O", "quadrupole_coupling_size_MHz": 13.2, "highest_NQR_line_MHz": 3.65}, "O2": {"Vzz_1e21_V_per_m2": -21.6, "asymmetry": 0.78, "isotope": "17O", "quadrupole_coupling_size_MHz": 13.3, "highest_NQR_line_MHz": 3.66}, "O3": {"Vzz_1e21_V_per_m2": 17.1, "asymmetry": 0.66, "isotope": "17O", "quadrupole_coupling_size_MHz": 10.6, "highest_NQR_line_MHz": 2.96}, "N": {"Vzz_1e21_V_per_m2": -2.15, "asymmetry": 0.44, "Vzz_axis": "at 61° to its shortest bond (to O)", "isotope": "14N", "quadrupole_coupling_size_MHz": 1.06, "highest_NQR_line_MHz": 0.914}, "S": {"Vzz_1e21_V_per_m2": -20.9, "asymmetry": 0.94, "isotope": "33S", "quadrupole_coupling_size_MHz": 35.1, "highest_NQR_line_MHz": 19.9}}}, "structure": {"cell": {"a": 7.625, "b": 8.898, "c": 9.178, "alpha": 67.5, "beta": 81.16, "gamma": 82.25}, "sites": [["C", "2i", 0.0096, 0.2524, 0.3873], ["C", "2i", 0.0122, 0.321, 0.2216], ["C", "2i", 0.1465, 0.2762, 0.1226], ["C", "2i", 0.1526, 0.136, 0.4461], ["C", "2i", 0.2106, 0.7716, 0.0483], ["C", "2i", 0.2743, 0.3796, 0.6719], ["C", "2i", 0.2862, 0.1613, 0.1837], ["C", "2i", 0.2882, 0.0915, 0.3458], ["C", "2i", 0.2992, 0.5451, 0.624], ["C", "2i", 0.39, 0.2617, 0.7657], ["C", "2i", 0.4407, 0.591, 0.6726], ["C", "2i", 0.4425, 0.5261, 0.2324], ["C", "2i", 0.4665, 0.6916, 0.187], ["H", "2i", 0.0959, 0.5912, 0.8285], ["H", "2i", 0.1421, 0.3302, -0.0048], ["H", "2i", 0.1232, 0.7008, 0.1511], ["H", "2i", 0.1399, 0.8859, 0.981], ["H", "2i", 0.1625, 0.345, 0.6352], ["H", "2i", 0.2569, 0.7027, 0.9712], ["H", "2i", 0.3332, 0.4873, 0.1966], ["H", "2i", 0.3901, 0.125, 0.1064], ["H", "2i", 0.3721, 0.1328, 0.8039], ["H", "2i", 0.3932, 0.0015, 0.3982], ["H", "2i", 0.4599, 0.7192, 0.6364], ["O", "2i", 0.0414, 0.0873, 0.7059], ["O", "2i", 0.2944, 0.9607, 0.6603], ["O", "2i", 0.3585, 0.8146, 0.0981], ["N", "2i", 0.1638, 0.0561, 0.614], ["S", "2i", 0.164, 0.6935, 0.4876]], "relaxed_in": "r²SCAN+rVV10", "starting_structure": "a measured one from the Crystallography Open Database"}, "ground_state": {"method": "r²SCAN+rVV10", "program": "dft", "energy_above_hull_meV_per_atom": 337, "magnetic_order": "none"}, "notes_on_the_results": {"notes": ["By Löwdin's projections, N's p orbital along the axis of Vzz holds 1.13 electrons, and the two across it 1.07 each on average. These counts move charge from anions to cations, so they compare only between sites with like neighbours, and to about 0.03 electron. In our tests an imbalance of under 0.2 electron followed the gradient poorly.", "Where the asymmetry is near 1, Vzz's sign and axis say little.", "The remaining notes are on the crystal's structure and ground state.", "Its volume ends 8% smaller than in the measured structure from which it began. The calculation leaves out thermal and zero-point expansion."]}, "run_times": {"this_property": ["r²SCAN+rVV10 single point with electric field gradients (58 atoms, 72 k-points): 23 s on 16 vCPUs (Intel Xeon).", "r²SCAN+rVV10 single point (58 atoms, 72 k-points): 42 s on 16 vCPUs (Intel Xeon).", "Together these used 17 vCPU-minutes."]}}